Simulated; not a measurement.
{"formula": "RbCr2F12", "space_group": "P1", "property": "band gap", "method": {"name": "HSE06, without phonons or spin–orbit coupling", "program": "dft", "known_error": "In our tests on 44 magnetic insulators of 3d metals, HSE06 missed the measured gap, mostly an edge of absorption, by 0.7 eV on average, and was usually too wide."}, "notes": ["HSE06 can hold up moments and open a false gap in a compound that is really a metal, as many with one d electron or a mixed valence are.", "Coordinates of k are in the reciprocal axes of the conventional cell.", "The remaining notes are on the crystal's structure and ground state.", "The crystal's structure is within 0.1 Å of space group P-1.", "r²SCAN+U+rVV10 can choose the wrong magnetic order, or give one to a crystal that really has none."], "caution": "Some of these results are doubtful; see the notes after them.", "values": {"band_gap_eV": 0.1, "gap_type": "direct", "valence_top_at": "zone-boundary point k = (0.5, 0, 0)", "conduction_bottom_at": "zone-boundary point k = (0.5, 0, 0)", "least_direct_gap_eV": 0.1, "sizes_of_the_largest_moments_within_atomic_spheres_μB": {"Cr": 0.54}}, "structure": {"cell": {"a": 4.846, "b": 4.826, "c": 8.802, "alpha": 78.54, "beta": 93.55, "gamma": 82.82}, "sites": [["Rb", "1a", 0, 0, 0], ["Cr", "1a", 0.3864, 0.6856, 0.7154], ["Cr", "1a", 0.6101, 0.3168, 0.2831], ["F", "1a", 0.3416, 0.1713, 0.3735], ["F", "1a", 0.1806, 0.0171, 0.681], ["F", "1a", 0.2396, 0.6144, 0.5479], ["F", "1a", 0.469, 0.2444, 1.1055], ["F", "1a", 0.4083, 0.6544, 0.2371], ["F", "1a", 0.5272, 0.7626, 0.8922], ["F", "1a", 0.5885, 0.3506, 0.7655], ["F", "1a", 0.8158, -0.0168, 0.3176], ["F", "1a", 0.7598, 0.3882, 0.4497], ["F", "1a", 0.873, 0.4638, 0.1747], ["F", "1a", 0.6562, 0.8277, 0.6223], ["F", "1a", 1.1216, 0.5387, 0.8239]], "relaxed_in": "r²SCAN+U+rVV10 (U = 1 eV on Cr)", "starting_structure": "a guess, made by putting other elements into another crystal's structure, and relaxing or resizing it with learned potentials"}, "ground_state": {"method": "r²SCAN+U+rVV10", "program": "dft", "energy_above_hull_meV_per_atom": 12, "band_gap_eV": 0.0, "magnetic_order": "ferromagnetic", "kind_of_order_is_decided_in_this_method": false}, "notes_on_the_results": {"notes": ["Those differ slightly, which adds to the error of any difference between the runs, and can by itself fail a check.", "Both edges belong to the majority spin.", "The remaining notes are on the crystal's structure and ground state.", "The crystal's relaxation moved far from the starting structure.", "The magnetic order is undecided, since the lowest states are too close to rank with confidence.", "The ground state's Fermi level lies about 0.2 eV above a gap of about 1.5 eV, with 1 electron between them for every 15 atoms, and about 0.1 eV below a gap of about 0.4 eV, with 1 hole between them for every 15 atoms.", "The crystal comes out as a metal with its U, which suits insulators: a U favours moments, and an order of charges or orbitals that would open a gap can be missed."]}, "run_times": {"this_property": ["HSE06 single point with band energies, 3 runs (15 atoms, 84 k-points, spin-polarised): from 3.0 min to 8.6 min (both of those: bands at 11 k-points) on 16 vCPUs (AMD EPYC), summing to 15 min.", "PBEsol+U single point (15 atoms, 12 k-points, spin-polarised): 23 s on 4 vCPUs (Intel Xeon).", "PBEsol+U search for the lowest filling of the orbitals (15 atoms, 12 k-points, spin-polarised, light settings): 7.4 min on 4 vCPUs (Intel Xeon).", "PBEsol+U single point (15 atoms, 12 k-points, spin-polarised): 54 s on 4 vCPUs (Intel Xeon).", "Together these used 4.5 vCPU-hours."]}}